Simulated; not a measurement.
{"formula": "CaIrPtAl2", "space_group": "P4/nmm", "property": "relaxed structure and formation energy", "method": {"name": "r²SCAN", "program": "our DFT code", "known_error": "On alloys and other crystals with few anions or none in our tests, it missed measured formation enthalpies by 0.05 eV per atom and volumes by 1.5% on average. Its competing phases and elements may have used any of our builds. Put on one zero, their energies agreed within 0.13 meV per atom in nine of ten, but about one magnetic run in fifty ended in another state."}, "notes": ["A learned potential took the relaxation's first steps, and DFT finished it. No distortion of lower symmetry was looked for, except any that an order of spins or orbitals brings, so the crystal may be unstable against one.", "The values with spin–orbit coupling rest on a further run, with no atom moved. All the others leave it out. In our tests on six compounds, our DFT code and VASP differed by 0.01 eV per atom on average in the coupling's effect on the formation energy.", "The hull is built from a list of measured and predicted phases of these elements, in the same method. Most of those were relaxed by a learned potential and then loosely by DFT, which in a few left the potential's cell as it was.", "In our tests the cohesive energies of 22 transition metals missed by 0.4 eV per atom on average, and a compound carries its elements' errors in proportion.", "The states at the Fermi level are averaged over about 0.1 eV.", "A label such as Al1 counts that element's sites, in the structure's order.", "The formation energy is relative to fcc Ca, fcc Ir, fcc Pt and fcc Al.", "Our list of phases has no other structure of this formula, so none was compared."], "values": {"formation_energy_eV_per_atom": -1.0, "energy_above_hull_meV_per_atom": 35, "cohesive_energy_eV_per_atom": 5.41, "band_gap_eV": 0.0, "states_at_fermi_level_per_eV_per_atom": 0.36, "unenhanced_sommerfeld_coefficient_mJ_per_K2_per_mol_of_atoms": 0.85, "density_g_per_cm3": 8.69, "volume_Å3_per_atom": 18.39, "magnetic_order": "none", "formation_energy_with_spin_orbit_eV_per_atom": -0.978, "band_gap_with_spin_orbit_eV": 0.0, "states_at_fermi_level_with_spin_orbit_per_eV_per_atom": 0.35, "dimensions_of_bonding": 3, "is_polar": false, "nearest_neighbours_Å": {"Ir–Al": 2.45, "Pt–Al": 2.51, "Ca–Ir": 3.16}, "neighbours": {"Ca": "4 Ir at 3.16 Å, 9 Al (4 at 3.23, 4 at 3.44 and 1 at 3.52 Å) and 4 Pt at 3.33 Å", "Ir": "4 Al at 2.45 Å, 4 Ir at 3.03 Å and 4 Ca at 3.16 Å [distorted cuboctahedron]", "Pt": "5 Al at 2.51 Å and 4 Ca at 3.33 Å", "Al1": "4 Pt at 2.51 Å, 4 Al at 3.03 Å and 4 Ca at 3.44 Å", "Al2": "4 Ir at 2.45 Å, 1 Pt at 2.51 Å and 4 Ca at 3.23 Å"}, "lowest_mixture_of_other_formulas": [{"formula": "CaPtAl", "space_group": "Pnma", "share_of_atoms": 0.6, "formation_energy_eV_per_atom": -1.034, "structure_is_from": "the Materials Project"}, {"formula": "IrAl", "space_group": "Pm-3m", "share_of_atoms": 0.4, "formation_energy_eV_per_atom": -1.037, "structure_is_from": "the Materials Project"}], "energy_above_that_mixture_meV_per_atom": 35}, "structure": {"origin_choice": 2, "cell": {"a": 4.284, "c": 10.022}, "sites": [["Ca", "2c", 0.25, 0.25, 0.2316], ["Ir", "2a", 0.75, 0.25, 0], ["Pt", "2c", 0.25, 0.25, 0.6304], ["Al", "2b", 0.75, 0.25, 0.5], ["Al", "2c", 0.25, 0.25, 0.8808]], "relaxed_in": "r²SCAN", "before_relaxation": {"source": "a calculated one from the Open Quantum Materials Database", "space_group": "P4/nmm", "origin_choice": 2, "cell": {"a": 4.297, "c": 10.153}, "sites": [["Ca", "2c", 0.25, 0.25, 0.2329], ["Ir", "2a", 0.75, 0.25, 0], ["Pt", "2c", 0.25, 0.25, 0.6318], ["Al", "2b", 0.75, 0.25, 0.5], ["Al", "2c", 0.25, 0.25, 0.8799]]}}, "notes_on_the_results": {"notes": ["No lower state came from starting with parallel spins."]}, "run_times": {"relaxation_and_ground_state": ["The learned potential PET-MAD, first guess at the structure, which DFT may not use (10 atoms): 13 s on 4 vCPUs (AMD EPYC).", "Our DFT code, r²SCAN single point, 5 runs (10 atoms): from 9 s (192 k-points, light settings) to 17 s (64 k-points, spin-polarised) on 4 vCPUs (AMD EPYC), summing to 70 s.", "Our DFT code, r²SCAN relaxation (10 atoms, 196 k-points, 5 steps): 16 s on 4 vCPUs (AMD EPYC).", "Our DFT code, r²SCAN single point with band energies (10 atoms, 256 k-points, bands at 126 k-points): 8 s on 16 vCPUs (AMD EPYC).", "Our DFT code, r²SCAN single point with density of states (10 atoms, 147 k-points, 1,176-point k-mesh for the density of states): 24 s on 4 vCPUs (AMD EPYC).", "Our DFT code, r²SCAN+SOC single point with density of states (10 atoms, 147 k-points, 1,176-point k-mesh for the density of states): 15 s on 16 vCPUs (AMD EPYC).", "Together these used 14 vCPU-minutes."]}}